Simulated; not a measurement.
{"formula": "CaMnTi(PO4)3", "space_group": "Cc", "property": "lattice thermal conductivity", "of": {"temperature_K": 600}, "method": {"name": "the phonons' Boltzmann equation with three-phonon, four-phonon and isotope scattering but none by spins, and wave-like tunnelling between branches, on forces from r²SCAN+U", "program": "The DFT code, phono3py 4.13 and FourPhonon 1.3, with our own scripts for the force constants", "known_error": "In our tests near 300 K, some in PBEsol, crystals that were too anharmonic for this method or had imaginary modes came out at 0.3 to 4 times the measured value."}, "notes": ["The crystal is taken as perfectly ordered, and any mixing of its elements on one kind of site, as in a solid solution, would usually lower the conductivity, and greatly if their masses differ widely.", "The forces are those of the ferromagnetic state that was calculated, at 0 K. Heat that the spins carry is left out, and so is their scattering of phonons. That scattering would lower the lattice's part, above all where the spins are disordered. In our test at 300 K, MnF₂, MnO and MnTe, and NiO and Fe₂O₃ with a U, came out at 0.7 to 1.4 times their measured conductivities, but Cr₂O₃ at 3.4 times.", "An element's sites are numbered in the order in which the structure lists them.", "Wavevectors q are in the reciprocal axes of the conventional cell.", "The remaining notes are on the crystal's structure and ground state.", "In our tests on oxides, the gap in r²SCAN with a U missed measured ones by 0.5 eV on average, and was about as often too wide as too narrow.", "r²SCAN+U can choose the wrong magnetic order, or give one to a crystal that really has none.", "With a U, an order of the d orbitals can distort a crystal far more than it really does."], "caution": "Some of these results are doubtful; see the notes after them.", "structure": {"cell": {"a": 14.721, "b": 8.629, "c": 8.736, "beta": 123.98}, "sites": [["Ca", "4a", 0, 0.2443, 0], ["Mn", "4a", 0.1394, 0.2443, 0.4341], ["Ti", "4a", 0.3457, 0.2515, 0.0526], ["P", "4a", 0.0957, 0.3924, 0.7338], ["P", "4a", 0.2445, 0.0448, 0.2479], ["P", "4a", 0.3866, 0.3956, 0.7403], ["O", "4a", 0.0032, 0.3118, 0.7381], ["O", "4a", 0.083, 0.4335, 0.2304], ["O", "4a", 0.0902, 0.3471, 0.5607], ["O", "4a", 0.1673, 0.1537, 0.2646], ["O", "4a", 0.1719, 0.0385, 0.5678], ["O", "4a", 0.2027, 0.3343, 0.9118], ["O", "4a", 0.2834, 0.3355, 0.5692], ["O", "4a", 0.3079, 0.064, 0.917], ["O", "4a", 0.3319, 0.145, 0.2486], ["O", "4a", 0.3928, 0.3554, 0.9187], ["O", "4a", 0.393, 0.4255, 0.2392], ["O", "4a", 0.4836, 0.3268, 0.7438]], "relaxed_in": "r²SCAN+U (U = 1.7 eV on Mn and 1.4 eV on Ti)", "starting_structure": "a calculated one from the Materials Project"}, "values": {"conductivity_W_per_m_K": null}, "ground_state": {"method": "r²SCAN+U", "program": "dft", "energy_above_hull_meV_per_atom": 15, "magnetic_order": "ferromagnetic"}, "notes_on_the_results": {"notes": ["The conductivity isn't settled, since the calculation gives its phonons a mean width of 13.4% of their frequencies, which is too wide for the method, whose limit is 8%. That width may be the method's error, since the crystal has stiff bonds, with phonons up to 1229 cm⁻¹, and where such bonds swing, as in a molecular ion, this method can overstate four-phonon scattering. Without four-phonon scattering, whose calculated rates are unsure once they are so high, the mean width would be 6.6%. The fitted force constants give no imaginary phonon.", "The solution itself came to 1.30 W/(m K), as a mean over directions. That and the figures below may be far off, and count as no values. In our tests, crystals that were too anharmonic mostly came out at 0.4 to 0.9 times their measured conductivities, but CuI at 4 times. The force constants were fitted to the forces in 142 randomly displaced supercells, with Born charges found by perturbation theory with PBEsol+U, on the crystal as relaxed in that, with a U of 3.9 eV on Mn.", "By direction, the solution came to 1.37 W/(m K) along a, 1.26 along b and 1.31 along c, and its principal values are 1.25, 1.26 and 1.38. The lowest lies 9° from the normal to a and b.", "The heat capacity is 2.81 MJ/(m³ K). In displacements as large as classical thermal motion's, the cubic forces are 19% of the harmonic ones. The strongest bonds set that figure, which says little of a loosely held atom. Over all the modes, most of which carry little heat, the phonons' widths are on average 13.4% of their frequencies, and would be 6.6% without four-phonon scattering. Four-phonon collisions make 42% of the scattering of those that carry the heat.", "Half of the heat is carried by phonons below 136 cm⁻¹, and nine tenths below 531, in a spectrum that reaches 1229 and whose widest gap runs from 688 to 924. Half is carried by free paths of over 0.34 nm, in modes that hold 5.3% of the heat capacity. Half is carried by phonons that are faster than 1.6 km/s, and half by those that live longer than 0.26 ps. These medians follow whichever modes still carry the heat, so more scattering can raise them.", "By frequency, in steps of 100 cm⁻¹ from zero, the shares of the heat are 40, 25, 11, 9, 4, 4, 2, 0, 0 and 1%, with 4% above 1000. By branch, counted from the lowest at each wavevector, the first 6 carry 14, 15, 1, 1, 1 and 5%, and the other 102 together 63%.", "These are the 8 modes with the largest shares of the heat on this mesh of 150 wavevectors, each with its number of equivalent wavevectors, its frequency, speed and lifetime, and their joint share: branch 2 at q = (1/3, 0, 0), ×2, 39 cm⁻¹, 4.2 km/s, 1.9 ps, 4.0%; branch 6 at q = (0, 0, 1/5), ×2, 73 cm⁻¹, 6.3 km/s, 0.60 ps, 3.0%; branch 1 at q = (1/3, 1/5, 0), ×4, 45 cm⁻¹, 3.4 km/s, 1.3 ps, 2.9%; branch 1 at q = (0, 1/5, 0), ×2, 22 cm⁻¹, 3.1 km/s, 2.2 ps, 2.4%; branch 1 at q = (1/3, 1/5, −1/5), ×4, 41 cm⁻¹, 3.6 km/s, 0.87 ps, 2.3%; branch 2 at q = (0, 1/5, 0), ×2, 32 cm⁻¹, 3.8 km/s, 1.2 ps, 2.0%; branch 2 at q = (1/3, 1/5, 0), ×4, 49 cm⁻¹, 3.8 km/s, 0.67 ps, 1.9%; branch 1 at q = (1/3, 0, 0), ×2, 29 cm⁻¹, 3.5 km/s, 1.1 ps, 1.6%. The modes nearest Γ also stand for the longer waves that the mesh misses, so their shares, and those of the lowest frequencies, depend on the mesh. The four-phonon rates are sampled at random, so the lifetime and share of a mode that is scattered mostly that way can be far off.", "It would be 22% higher without four-phonon scattering, the same with one isotope of each element, and the same by relaxation times, which treat every collision as resisting the flow. Tunnelling between modes gives 86% of it, or 1.1 W/(m K), which is left out of the shares of the heat above. In grains of 100 nm, whose walls scatter every phonon, it is 1.29 W/(m K), or 99% as much. That includes 1.1 W/(m K) of tunnelling, which was calculated again with the walls' scattering added to the modes' widths. Of the heat in those grains, tunnelling aside, half is carried below 141 cm⁻¹ and nine tenths below 534, and the lowest three branches carry 29%. With tunnelling, the conductivity within such a grain is 1.37 W/(m K) along a, 1.26 along b and 1.31 along c. Tunnelling isn't calculated again for the mean values without four-phonon scattering and with one isotope of each element, but is held at 1.1 W/(m K).", "By the fitted force constants, the lowest optical mode at Γ is 32 cm⁻¹, with 98% of its kinetic energy on O (14% on O3 and 14% on O2); and the lowest mode of the waves that double the cell, at the zone-boundary point q = (1, 0, 0), is 44 cm⁻¹, with 63% of its kinetic energy on O (16% on O5 and 13% on O3), 21% on Ca and 11% on Mn. Under 40 cm⁻¹ the fit can be off by tens of cm⁻¹, and can hide a weak instability. A mode can be low because its atoms are heavy, so these shares needn't show which atom is held most loosely.", "At 600 K its phonons are strongly damped. Heat then also shifts their frequencies, which is left out, and can change the value by a third or more. The widths and the four-phonon share may be too high, and the conductivity too low, since the crystal has stiff bonds, with phonons up to 1229 cm⁻¹, and where such bonds swing, as in a molecular ion, this method can overstate four-phonon scattering.", "A separate calculation of its harmonic spectrum, by frozen waves, found no imaginary mode at its own wavevectors.", "The remaining notes are on the crystal's structure and ground state.", "The crystal's relaxation began in space group R3c with 36 atoms in the primitive cell, and didn't keep that symmetry.", "The gap depends on the magnetic order: on the k-points of the final runs in r²SCAN+U, an order with opposed spins at +3.6 meV per Mn has a gap about 0.4 eV wider than the given order's."]}, "run_times": {"this_property": ["Drawing of randomly displaced supercells: 8 s on 4 vCPUs (AMD EPYC).", "r²SCAN+U single point, 146 runs (spin-polarised): from 26 s (108 atoms, 4 k-points) to 5.6 min (180 atoms, 4 k-points) on 16 vCPUs, summing to 4.4 h.", "PBEsol+U single point, 2 runs (36 atoms, 24 k-points, spin-polarised): 75 to 78 s each on 4 vCPUs (Intel Xeon).", "PBEsol+U single point, 2 runs (36 atoms, spin-polarised): 35 s (128 k-points) and 72 s (96 k-points) on 16 vCPUs.", "PBEsol+U search for the lowest filling of the orbitals (36 atoms, 6 k-points, spin-polarised, light settings): 44 s on 4 vCPUs (Intel Xeon).", "PBEsol+U relaxation (36 atoms, 48 k-points, spin-polarised, 8 steps): 54 s on 16 vCPUs (Intel Xeon).", "PBEsol+U single point with band energies, 2 runs (36 atoms, 96 k-points, spin-polarised): 71 s (bands at 5 k-points) and 4.2 min (bands at 86 k-points) on 16 vCPUs (Intel Xeon).", "PBEsol+U DFPT permittivity and Born charges with their ground state (36 atoms, 48 k-points, further k-points of its own for the field's response, spin-polarised): 4.2 min on 16 vCPUs (Intel Xeon).", "phono3py and FourPhonon, phonon Boltzmann transport with three-phonon scattering and randomly sampled four-phonon processes, after a fit of force constants to given forces (36 atoms, 150 three-phonon q-points): 30 min on 32 vCPUs (AMD EPYC).", "Together these used 90 vCPU-hours."]}}